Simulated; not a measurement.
{"series": "recombinative desorption, as the site's atoms change (reaction: H* + H* → H₂(g); crystal: Ge; face: (001)-2×1; cover of the other sites: Cl; site: the two atoms of one dimer)", "what_changes": "the site's atoms", "about": "These values are gathered from the members' own records, and the series may have further members that aren't given here. A pair of members is compared in the methods that have both. The methods disagree on it if two put it in opposite orders, each by more than any stated margin, and it's otherwise too close to tell if one is within that margin. Signs are counted likewise. A percentage is null where the mean size is within the margin. Agreement between methods doesn't show that they're right.", "quantities": [{"quantity": "the barrier from the lowest earlier minimum on the surface to the saddle, in eV", "methods_and_checks": ["Plane-wave PAW DFT on slabs in the DFT code, with no zero-point terms. A learned potential proposed the structures, r²SCAN+rVV10 converged them, and any other method is a single point on those. This sort of step missed our check against measurements. Against 6 measured barriers to the desorption of H₂ from Si, Ge and diamond, and of HCl and HBr from Ge, with zero-point terms added and the lowest of our mechanisms for each, r²SCAN+rVV10 was off by 0.33 eV on average (15% of their mean size), and too high in 4. On the same structures the error was 0.34 eV (15%) in HSE06-D3(BJ), 0.43 eV (19%) in rev-vdW-DF2, 0.49 eV (21%) in RPBE. Of 8 differences over 0.3 eV between those cases, r²SCAN+rVV10 had the right sign in 8, and was off by 0.63 eV (39%) on average. Most of the references rest on desorption peaks with an assumed prefactor, and are uncertain by about 15%. The largest misses, on diamond, are each for one mechanism. RPBE has no dispersion term, so can put a state that dispersion binds, as it does a large adsorbed molecule, far too high. The methods' agreement is therefore also counted without it. A value “on a cluster” is a hybrid's on the slab, corrected to the named method on a cluster that is cut from it, and so isn't independent of that hybrid's."], "members": [{"member": "at the two atoms of one dimer (Ge–H and Ge–H)", "r²SCAN+rVV10": 2.15, "HSE06-D3(BJ)": 2.22, "rev-vdW-DF2": 1.85, "RPBE": 1.93, "ωB97M-V on a cluster": 2.56}, {"member": "at the two atoms of one dimer (Ge–H and Sn–H)", "note": "Its own record lists a doubt.", "r²SCAN+rVV10": 1.75, "HSE06-D3(BJ)": 1.78, "rev-vdW-DF2": 1.44, "RPBE": 1.49, "ωB97M-V on a cluster": 1.99}], "agreement": {"margin": 0.03, "all methods but RPBE and ωB97M-V on a cluster": {"on_each_member's_sign": {"agree": 2, "disagree": 0}, "on_each_pair's_order": {"agree": 1, "disagree": 0}}, "all methods": {"on_each_member's_sign": {"agree": 2, "disagree": 0}, "on_each_pair's_order": {"agree": 1, "disagree": 0}}, "HSE06-D3(BJ) against r²SCAN+rVV10": {"on_each_member's_sign": {"agree": 2, "disagree": 0}, "on_each_pair's_order": {"agree": 1, "disagree": 0}, "mean_difference": 0.05, "mean_absolute_difference_as_percent_of_the_mean_size": 2.6, "mean_absolute_difference_in_changes_between_members_as_percent_of_their_mean_size": 10.0}, "rev-vdW-DF2 against r²SCAN+rVV10": {"on_each_member's_sign": {"agree": 2, "disagree": 0}, "on_each_pair's_order": {"agree": 1, "disagree": 0}, "mean_difference": -0.305, "mean_absolute_difference_as_percent_of_the_mean_size": 15.6, "mean_absolute_difference_in_changes_between_members_as_percent_of_their_mean_size": 2.5}, "RPBE against r²SCAN+rVV10": {"on_each_member's_sign": {"agree": 2, "disagree": 0}, "on_each_pair's_order": {"agree": 1, "disagree": 0}, "mean_difference": -0.24, "mean_absolute_difference_as_percent_of_the_mean_size": 12.3, "mean_absolute_difference_in_changes_between_members_as_percent_of_their_mean_size": 10.0}, "ωB97M-V on a cluster against r²SCAN+rVV10": {"on_each_member's_sign": {"agree": 2, "disagree": 0}, "on_each_pair's_order": {"agree": 1, "disagree": 0}, "mean_difference": 0.325, "mean_absolute_difference_as_percent_of_the_mean_size": 16.7, "mean_absolute_difference_in_changes_between_members_as_percent_of_their_mean_size": 42.5}}}, {"quantity": "the largest rise on the whole way from the reactants to the products, any desorption included, in eV", "methods_and_checks": ["Plane-wave PAW DFT on slabs in the DFT code, with no zero-point terms. A learned potential proposed the structures, r²SCAN+rVV10 converged them, and any other method is a single point on those. This sort of step missed our check against measurements. Against 6 measured barriers to the desorption of H₂ from Si, Ge and diamond, and of HCl and HBr from Ge, with zero-point terms added and the lowest of our mechanisms for each, r²SCAN+rVV10 was off by 0.33 eV on average (15% of their mean size), and too high in 4. On the same structures the error was 0.34 eV (15%) in HSE06-D3(BJ), 0.43 eV (19%) in rev-vdW-DF2, 0.49 eV (21%) in RPBE. Of 8 differences over 0.3 eV between those cases, r²SCAN+rVV10 had the right sign in 8, and was off by 0.63 eV (39%) on average. Most of the references rest on desorption peaks with an assumed prefactor, and are uncertain by about 15%. The largest misses, on diamond, are each for one mechanism. RPBE has no dispersion term, so can put a state that dispersion binds, as it does a large adsorbed molecule, far too high. The methods' agreement is therefore also counted without it. A value “on a cluster” is a hybrid's on the slab, corrected to the named method on a cluster that is cut from it, and so isn't independent of that hybrid's."], "members": [{"member": "at the two atoms of one dimer (Ge–H and Ge–H)", "r²SCAN+rVV10": 2.15, "HSE06-D3(BJ)": 2.22, "rev-vdW-DF2": 1.85, "RPBE": 1.93, "ωB97M-V on a cluster": 2.56}, {"member": "at the two atoms of one dimer (Ge–H and Sn–H)", "note": "Its own record lists a doubt.", "r²SCAN+rVV10": 1.75, "HSE06-D3(BJ)": 1.78, "rev-vdW-DF2": 1.44, "RPBE": 1.49, "ωB97M-V on a cluster": 1.99}], "agreement": {"margin": 0.03, "all methods but RPBE and ωB97M-V on a cluster": {"on_each_member's_sign": {"agree": 2, "disagree": 0}, "on_each_pair's_order": {"agree": 1, "disagree": 0}}, "all methods": {"on_each_member's_sign": {"agree": 2, "disagree": 0}, "on_each_pair's_order": {"agree": 1, "disagree": 0}}, "HSE06-D3(BJ) against r²SCAN+rVV10": {"on_each_member's_sign": {"agree": 2, "disagree": 0}, "on_each_pair's_order": {"agree": 1, "disagree": 0}, "mean_difference": 0.05, "mean_absolute_difference_as_percent_of_the_mean_size": 2.6, "mean_absolute_difference_in_changes_between_members_as_percent_of_their_mean_size": 10.0}, "rev-vdW-DF2 against r²SCAN+rVV10": {"on_each_member's_sign": {"agree": 2, "disagree": 0}, "on_each_pair's_order": {"agree": 1, "disagree": 0}, "mean_difference": -0.305, "mean_absolute_difference_as_percent_of_the_mean_size": 15.6, "mean_absolute_difference_in_changes_between_members_as_percent_of_their_mean_size": 2.5}, "RPBE against r²SCAN+rVV10": {"on_each_member's_sign": {"agree": 2, "disagree": 0}, "on_each_pair's_order": {"agree": 1, "disagree": 0}, "mean_difference": -0.24, "mean_absolute_difference_as_percent_of_the_mean_size": 12.3, "mean_absolute_difference_in_changes_between_members_as_percent_of_their_mean_size": 10.0}, "ωB97M-V on a cluster against r²SCAN+rVV10": {"on_each_member's_sign": {"agree": 2, "disagree": 0}, "on_each_pair's_order": {"agree": 1, "disagree": 0}, "mean_difference": 0.325, "mean_absolute_difference_as_percent_of_the_mean_size": 16.7, "mean_absolute_difference_in_changes_between_members_as_percent_of_their_mean_size": 42.5}}}, {"quantity": "the reaction energy, in eV", "methods_and_checks": ["Plane-wave PAW DFT on slabs in the DFT code, with no zero-point terms. A learned potential proposed the structures, r²SCAN+rVV10 converged them, and any other method is a single point on those. This sort of step missed our check against measurements. Against 6 measured barriers to the desorption of H₂ from Si, Ge and diamond, and of HCl and HBr from Ge, with zero-point terms added and the lowest of our mechanisms for each, r²SCAN+rVV10 was off by 0.33 eV on average (15% of their mean size), and too high in 4. On the same structures the error was 0.34 eV (15%) in HSE06-D3(BJ), 0.43 eV (19%) in rev-vdW-DF2, 0.49 eV (21%) in RPBE. Of 8 differences over 0.3 eV between those cases, r²SCAN+rVV10 had the right sign in 8, and was off by 0.63 eV (39%) on average. Most of the references rest on desorption peaks with an assumed prefactor, and are uncertain by about 15%. The largest misses, on diamond, are each for one mechanism. RPBE has no dispersion term, so can put a state that dispersion binds, as it does a large adsorbed molecule, far too high. The methods' agreement is therefore also counted without it. A value “on a cluster” is a hybrid's on the slab, corrected to the named method on a cluster that is cut from it, and so isn't independent of that hybrid's."], "members": [{"member": "at the two atoms of one dimer (Ge–H and Ge–H)", "r²SCAN+rVV10": 1.41, "HSE06-D3(BJ)": 1.39, "rev-vdW-DF2": 0.94, "RPBE": 0.82, "ωB97M-V on a cluster": 1.49}, {"member": "at the two atoms of one dimer (Ge–H and Sn–H)", "note": "Its own record lists a doubt.", "r²SCAN+rVV10": 0.99, "HSE06-D3(BJ)": 0.97, "rev-vdW-DF2": 0.51, "RPBE": 0.39, "ωB97M-V on a cluster": 1.11}], "agreement": {"margin": 0.03, "all methods but RPBE and ωB97M-V on a cluster": {"on_each_member's_sign": {"agree": 2, "disagree": 0}, "on_each_pair's_order": {"agree": 1, "disagree": 0}}, "all methods": {"on_each_member's_sign": {"agree": 2, "disagree": 0}, "on_each_pair's_order": {"agree": 1, "disagree": 0}}, "HSE06-D3(BJ) against r²SCAN+rVV10": {"on_each_member's_sign": {"agree": 2, "disagree": 0}, "on_each_pair's_order": {"agree": 1, "disagree": 0}, "mean_difference": -0.02, "mean_absolute_difference_as_percent_of_the_mean_size": 1.7, "mean_absolute_difference_in_changes_between_members_as_percent_of_their_mean_size": 0.0}, "rev-vdW-DF2 against r²SCAN+rVV10": {"on_each_member's_sign": {"agree": 2, "disagree": 0}, "on_each_pair's_order": {"agree": 1, "disagree": 0}, "mean_difference": -0.475, "mean_absolute_difference_as_percent_of_the_mean_size": 39.6, "mean_absolute_difference_in_changes_between_members_as_percent_of_their_mean_size": 2.4}, "RPBE against r²SCAN+rVV10": {"on_each_member's_sign": {"agree": 2, "disagree": 0}, "on_each_pair's_order": {"agree": 1, "disagree": 0}, "mean_difference": -0.595, "mean_absolute_difference_as_percent_of_the_mean_size": 49.6, "mean_absolute_difference_in_changes_between_members_as_percent_of_their_mean_size": 2.4}, "ωB97M-V on a cluster against r²SCAN+rVV10": {"on_each_member's_sign": {"agree": 2, "disagree": 0}, "on_each_pair's_order": {"agree": 1, "disagree": 0}, "mean_difference": 0.1, "mean_absolute_difference_as_percent_of_the_mean_size": 8.3, "mean_absolute_difference_in_changes_between_members_as_percent_of_their_mean_size": 9.5}}}]}